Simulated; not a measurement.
{"material": "amorphous SiO₂/largely crystalline HfO₂ with an oxide layer of 75% Be and 25% Tb", "family": "dipole layers between amorphous silica and largely crystalline hafnia", "design": {"dopant": "Be", "codopant": "Tb", "share": 25}, "added_cations_1e14_per_cm2": {"Be": 5.44, "Tb": 1.81}, "method": "Learned potentials made this structure. NEP89 quenched the two films, and PET-MAD relaxed them, and then, with every mass set to 25 u, melted the middle of the stack at 5000 K, held it at 3200 K for 4.5 ps, cooled it to 1400 K in 9 ps and then to 100 K, and relaxed it. r²SCAN in our DFT code at 500 eV (PAW, Γ point, dipole correction) then relaxed it for up to 12 steps, towards 0.12 eV/Å. Atoms tagged 0 stayed where the potentials put them, and those tagged 2 moved as one body. The undoped stacks' and crystalline oxides' values were calculated beforehand in our DFT code, with the same PAW files. A threshold shift is the vacuum step of a blank, which is the same stack with a layer of HfO₂, less this stack's. The learned potential is poor for open 4f shells, so it melted Y in place of Tb, and only the DFT relaxation tells the two apart. There Tb is trivalent, with its 4f electrons held in the core, so their levels are left out of the gap.", "check_against_measurements": "This method missed its check: for six elements, differences between mean shifts were 0.32 V off, where 0.25 was allowed and predicting no change gives 0.44. That supports a large change's direction, and not its size. The other quantities are unchecked. No measured shift was compared for Be. No measured shift was compared for Tb.", "limits": "There is no silicon channel, gate metal or fixed charge, and the layer was put at the interface by hand. The potentials have no explicit long-range electrostatics. PET-MAD's energies favour large dipoles more than r²SCAN's do, so it probably exaggerates differences between layers. The slab's free faces can set its gap. The melt's height is fixed by an assumed volume for each oxide, which the added thickness mostly repeats.", "note": "This is one small glass. Its step scatters from glass to glass by 0.6 to 1.2 V, depending on the layer, so only the mean of many is a prediction. A state's shares are as our DFT code divides it among the atoms, and another division would give other shares.", "caution": "Some of these results are doubtful; see the notes after them.", "zero_of_the_shifts": "The blank only adds HfO₂ to HfO₂, which should shift nothing, yet its vacuum step lies 0.26 ± 0.05 V from that of the stack with no layer, for an unknown cause. So the zero of these shifts is unsure by about that much, and those from the blank were mostly more negative than the measured ones. This layer's mean shift is negative from the blank and positive from the stack with no layer, so the calculation doesn't show which way it moves a threshold.", "threshold_shift_of_all_cells_V": {"mean": -0.131, "standard_error": 0.073, "cells": 128, "mean_from_the_stack_with_no_layer": 0.133}, "r2SCAN": {"vacuum_step_hafnia_less_silica_eV": -1.395, "slab_gap_eV": 4.382, "highest_filled_state_shares": {"Si": 0.0, "O": 0.94, "Hf": 0.05, "Tb": 0.0, "Be": 0.0}, "lowest_empty_state_shares": {"Si": 0.0, "O": 0.39, "Hf": 0.61, "Tb": 0.0, "Be": 0.0}, "threshold_shift_V": -0.522, "largest_force_left_eV_per_angstrom": 0.096, "dopants": {"Be": {"effective_coordination_number": 3.51, "oxygen_bond_angstrom": 1.604, "share_of_its_oxygens_on_Si": 0.41, "share_of_its_oxygens_on_Hf": 0.71}, "Tb": {"effective_coordination_number": 5.41, "oxygen_bond_angstrom": 2.283, "share_of_its_oxygens_on_Si": 0.69, "share_of_its_oxygens_on_Hf": 0.38}}, "Si_O_Si_bridges": 41, "oxygens_on_one_Si": 14, "O_O_bonds": 0}, "structure_from_the_learned_potentials": {"cell_angstrom": [10.5, 10.5, 28.0], "elements": "Si Si O O Si O Si O O O O O Si O O O Si O O O O Si O O Si O O O O O Si O O O O O O Si O O Si O O O Si O O O O O O Si O Si O O O Si O Si Si O Si Si Si Si Si O Si O Si O O O O Hf O Hf O O Hf O O Hf Hf Hf O Hf Hf O Hf O O O O O O O O Hf Hf O O O Hf Hf O Hf O O O O O Hf O O Hf Hf O O O Hf O O O O O Hf O O O Hf Hf O O O O Hf Hf Hf O O O O Tb O O O Be Be O Be Tb O O O O Be O Be Be", "tags": "11101100101010010100111100111001100011101110011100100000011110100000011022212222111112112111122221212221221222112112221111211121112221221121212111111111111111111", "positions_angstrom": [[0.668, 7.936, 10.597], [7.97, 5.488, 13.268], [0.579, 9.049, 11.777], [8.092, 8.083, 7.841], [0.176, 2.701, 9.146], [8.423, 6.899, 13.882], [3.524, 4.917, 7.866], [3.116, 3.634, 6.922], [1.699, 8.561, 9.458], [4.098, 6.416, 5.374], [3.973, 3.321, 11.571], [0.769, 2.7, 5.945], [1.768, 10.002, 12.327], [2.774, 8.664, 6.344], [2.64, 6.227, 7.507], [7.652, 1.821, 9.837], [5.498, 5.743, 6.006], [0.395, 3.943, 10.098], [1.29, 6.825, 5.418], [4.812, 10.078, 5.938], [4.332, 8.425, 10.098], [4.788, 3.509, 10.218], [9.641, 7.687, 10.032], [2.756, 10.334, 11.039], [6.309, 0.128, 6.132], [5.06, 5.32, 7.513], [6.054, 9.355, 11.91], [4.671, 7.152, 12.328], [3.591, 4.459, 9.423], [6.863, 2.955, 7.576], [2.055, 2.389, 6.901], [5.17, 2.18, 9.356], [2.599, 9.491, 13.608], [10.346, 6.828, 7.76], [1.585, 2.335, 8.459], [8.13, 5.674, 8.854], [0.945, 0.783, 12.902], [8.858, 1.446, 10.876], [6.253, 1.323, 13.083], [6.619, 6.899, 5.95], [0.322, 2.26, 12.957], [10.152, 1.335, 9.905], [6.567, 7.084, 10.509], [3.594, 10.123, 8.373], [2.75, 7.057, 6.113], [8.143, 5.33, 11.667], [6.111, 4.46, 10.268], [8.268, 0.18, 11.672], [6.418, 1.572, 5.373], [9.166, 7.465, 5.518], [8.451, 4.282, 14.317], [3.431, 10.082, 6.767], [10.021, 4.987, 6.008], [7.791, 7.989, 6.233], [2.642, 0.963, 6.403], [6.151, 4.342, 5.399], [6.517, 0.387, 7.717], [5.432, 8.035, 11.199], [1.309, 6.631, 11.217], [3.073, 9.392, 9.734], [5.312, 1.805, 14.35], [9.66, 3.036, 7.928], [7.244, 5.61, 10.295], [9.029, 7.041, 8.68], [10.364, 6.546, 6.148], [6.956, 3.012, 5.942], [6.589, 1.735, 8.603], [8.534, 3.008, 5.546], [9.867, 3.431, 6.354], [1.553, 3.255, 12.706], [7.016, 10.426, 12.665], [7.341, 9.453, 5.68], [5.96, 7.345, 22.621], [8.352, 9.094, 20.613], [3.152, 0.344, 22.568], [4.647, 6.154, 13.949], [5.631, 2.095, 20.81], [9.769, 0.341, 21.099], [5.959, 0.345, 22.621], [3.102, 9.096, 20.611], [7.674, 8.252, 15.148], [1.9, 6.261, 16.697], [1.655, 7.32, 18.943], [2.694, 2.173, 18.51], [8.145, 5.47, 18.408], [7.103, 9.094, 22.198], [1.164, 9.234, 17.199], [8.251, 2.057, 18.484], [4.518, 7.345, 21.094], [4.112, 2.043, 17.098], [2.722, 9.118, 18.598], [7.625, 9.794, 14.023], [9.101, 8.363, 16.574], [5.631, 5.594, 20.809], [3.102, 2.096, 20.612], [0.71, 0.341, 22.624], [3.102, 5.598, 20.612], [9.603, 0.307, 18.465], [8.4, 3.846, 22.573], [5.544, 3.709, 17.316], [1.855, 5.592, 22.199], [5.959, 3.846, 22.623], [0.38, 9.093, 20.811], [6.944, 3.826, 18.806], [7.105, 5.594, 22.199], [1.855, 2.092, 22.199], [6.964, 7.178, 18.379], [7.104, 2.094, 22.199], [0.71, 3.843, 22.627], [3.15, 3.844, 22.567], [4.502, 5.59, 16.997], [4.166, 7.392, 18.916], [8.352, 2.096, 20.615], [5.314, 7.493, 17.249], [5.208, 0.495, 15.329], [3.152, 7.345, 22.57], [9.767, 7.342, 21.099], [4.519, 3.846, 21.095], [4.284, 0.276, 19.002], [9.492, 3.75, 19.029], [1.337, 1.288, 16.656], [2.834, 5.626, 18.351], [0.38, 5.592, 20.812], [10.39, 2.467, 14.54], [9.835, 5.477, 17.281], [7.062, 4.95, 16.536], [0.379, 2.093, 20.814], [5.559, 0.381, 17.425], [1.73, 0.416, 18.953], [9.616, 2.9, 16.718], [0.711, 7.342, 22.624], [1.856, 9.091, 22.198], [9.768, 3.842, 21.1], [9.468, 7.441, 18.982], [8.401, 7.345, 22.574], [8.401, 0.343, 22.572], [7.103, 0.273, 18.847], [8.196, 9.052, 18.416], [4.519, 0.346, 21.096], [0.356, 7.31, 17.361], [5.63, 9.095, 20.808], [4.016, 9.21, 16.959], [8.352, 5.596, 20.614], [5.756, 7.422, 15.236], [2.948, 0.209, 15.287], [9.441, 2.422, 12.088], [4.119, 3.852, 18.919], [1.558, 3.861, 18.173], [10.451, 4.054, 17.78], [9.349, 3.418, 15.201], [6.793, 1.996, 17.107], [0.655, 0.176, 17.798], [2.025, 4.715, 11.162], [3.402, 4.772, 13.6], [6.694, 9.179, 16.91], [6.385, 5.244, 13.692], [5.83, 3.18, 15.093], [6.934, 4.331, 15.056], [3.729, 1.999, 13.973], [0.251, 2.079, 16.011], [3.232, 3.246, 13.096]]}, "structure_after_r2SCAN": {"cell_angstrom": [10.5, 10.5, 28.0], "elements": "Si Si O O Si O Si O O O O O Si O O O Si O O O O Si O O Si O O O O O Si O O O O O O Si O O Si O O O Si O O O O O O Si O Si O O O Si O Si Si O Si Si Si Si Si O Si O Si O O O O Hf O Hf O O Hf O O Hf Hf Hf O Hf Hf O Hf O O O O O O O O Hf Hf O O O Hf Hf O Hf O O O O O Hf O O Hf Hf O O O Hf O O O O O Hf O O O Hf Hf O O O O Hf Hf Hf O O O O Tb O O O Be Be O Be Tb O O O O Be O Be Be", "tags": "11101100101010010100111100111001100011101110011100100000011110100000011022212222111112112111122221212221221222112112221111211121112221221121212111111111111111111", "positions_angstrom": [[0.65, 7.865, 10.524], [7.843, 5.169, 13.117], [0.55, 8.955, 11.727], [8.092, 8.083, 7.841], [0.138, 2.595, 9.137], [8.267, 6.577, 13.746], [3.524, 4.917, 7.866], [3.116, 3.634, 6.922], [1.657, 8.532, 9.39], [4.098, 6.416, 5.374], [3.992, 3.153, 11.489], [0.769, 2.7, 5.945], [1.836, 9.725, 12.307], [2.774, 8.664, 6.344], [2.64, 6.227, 7.507], [7.639, 1.818, 9.842], [5.498, 5.743, 6.006], [0.293, 3.748, 10.202], [1.29, 6.825, 5.418], [4.812, 10.078, 5.938], [4.282, 8.292, 9.996], [4.753, 3.422, 10.138], [9.603, 7.677, 10.032], [2.759, 10.209, 11.026], [6.309, 0.128, 6.132], [5.06, 5.32, 7.513], [5.904, 9.006, 11.983], [4.479, 6.747, 12.076], [3.556, 4.422, 9.411], [6.863, 2.955, 7.576], [2.055, 2.389, 6.901], [5.125, 2.106, 9.269], [2.698, 9.013, 13.447], [10.346, 6.828, 7.76], [1.585, 2.335, 8.459], [8.13, 5.674, 8.854], [1.113, 0.44, 13.185], [8.833, 1.142, 10.736], [6.229, 1.033, 12.849], [6.619, 6.899, 5.95], [0.385, 1.882, 12.911], [10.102, 1.14, 9.725], [6.525, 6.935, 10.468], [3.594, 10.123, 8.373], [2.75, 7.057, 6.113], [8.118, 5.085, 11.535], [6.074, 4.354, 10.151], [8.098, -0.185, 11.307], [6.418, 1.572, 5.373], [9.166, 7.465, 5.518], [8.3, 3.929, 14.122], [3.431, 10.082, 6.767], [10.021, 4.987, 6.008], [7.791, 7.989, 6.233], [2.642, 0.963, 6.403], [6.151, 4.342, 5.399], [6.517, 0.387, 7.717], [5.302, 7.774, 11.119], [1.287, 6.536, 11.085], [3.054, 9.315, 9.68], [5.229, 1.431, 14.09], [9.66, 3.036, 7.928], [7.214, 5.484, 10.213], [9.029, 7.041, 8.68], [10.364, 6.546, 6.148], [6.956, 3.012, 5.942], [6.589, 1.735, 8.603], [8.534, 3.008, 5.546], [9.867, 3.431, 6.354], [1.574, 2.812, 12.44], [6.979, 10.124, 12.468], [7.341, 9.453, 5.68], [5.735, 6.916, 22.312], [8.127, 8.665, 20.305], [2.927, -0.084, 22.26], [4.498, 5.81, 13.743], [5.406, 1.666, 20.501], [9.544, -0.088, 20.79], [5.734, -0.083, 22.312], [2.878, 8.667, 20.303], [7.5, 8.005, 14.888], [1.7, 5.858, 16.369], [1.441, 6.88, 18.625], [2.468, 1.732, 18.207], [7.946, 5.07, 18.107], [6.878, 8.665, 21.89], [0.965, 8.834, 16.911], [8.041, 1.652, 18.188], [4.293, 6.916, 20.786], [3.886, 1.599, 16.778], [2.522, 8.692, 18.292], [7.712, 9.584, 13.809], [8.912, 7.988, 16.3], [5.406, 5.165, 20.5], [2.877, 1.667, 20.303], [0.485, -0.087, 22.316], [2.877, 5.169, 20.303], [9.412, -0.12, 18.208], [8.175, 3.417, 22.264], [5.342, 3.309, 17.028], [1.63, 5.163, 21.89], [5.734, 3.417, 22.314], [0.155, 8.665, 20.502], [6.734, 3.427, 18.516], [6.88, 5.165, 21.891], [1.63, 1.664, 21.89], [6.76, 6.779, 18.104], [6.879, 1.665, 21.891], [0.485, 3.414, 22.318], [2.925, 3.416, 22.258], [4.3, 5.197, 16.64], [3.956, 6.967, 18.597], [8.127, 1.667, 20.306], [5.138, 7.086, 16.956], [5.116, 0.106, 15.042], [2.927, 6.916, 22.262], [9.542, 6.914, 20.791], [4.294, 3.417, 20.786], [4.062, -0.13, 18.698], [9.278, 3.356, 18.738], [1.139, 0.914, 16.483], [2.626, 5.212, 18.012], [0.155, 5.164, 20.504], [10.441, 2.345, 14.418], [9.644, 5.048, 16.962], [6.862, 4.591, 16.282], [0.154, 1.664, 20.505], [5.369, -0.028, 17.151], [1.525, -0.031, 18.709], [9.352, 2.442, 16.476], [0.486, 6.914, 22.315], [1.631, 8.663, 21.889], [9.542, 3.414, 20.791], [9.26, 7.001, 18.668], [8.176, 6.916, 22.265], [8.176, -0.086, 22.263], [6.901, -0.136, 18.562], [8.005, 8.642, 18.14], [4.294, -0.083, 20.787], [0.158, 6.905, 17.045], [5.405, 8.667, 20.5], [3.841, 8.809, 16.668], [8.127, 5.168, 20.305], [5.606, 7.097, 14.944], [2.797, -0.088, 15.062], [9.485, 1.844, 12.08], [3.899, 3.434, 18.587], [1.334, 3.455, 17.875], [10.257, 3.673, 17.54], [9.232, 3.12, 15.013], [6.566, 1.599, 16.847], [0.452, -0.245, 17.557], [1.992, 4.581, 11.173], [3.188, 4.46, 13.462], [6.51, 8.785, 16.643], [6.245, 4.902, 13.461], [5.699, 2.812, 14.841], [6.77, 3.971, 14.815], [3.66, 1.64, 13.713], [0.094, 1.75, 15.843], [3.166, 2.915, 12.9]]}, "notes_on_the_results": {"known_limit": "Where our DFT code holds a lanthanide's 4f shell in the core, it uses pslibrary's PAW files with an added f projector. That projector was set by agreement with VASP, so a repeat in VASP isn't wholly independent. "}, "run_times": ["melt and quench of 2 cells with the learned potential PET-MAD, 64 runs (161 atoms): 2,638 to 6,477 s each on 4 vCPUs (AMD EPYC, Intel Xeon).", "r²SCAN relaxation in our DFT code, 128 runs (161 atoms): 132 to 972 s each on 16 vCPUs (AMD EPYC, Intel Xeon).", "HSE06 single point in our DFT code, 4 runs (161 atoms): 801 to 875 s each on 16 vCPUs (AMD EPYC, Intel Xeon)."]}